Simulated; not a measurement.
{"fragment": "AlH3I", "formula": "AlH3I", "face": "θ-CuAl₂(001)", "about": "Part of a network of reactions for the thermal atomic layer deposition of CuAl2 on itself. The slab was cut from the crystal at rev-vdW-DF2's lattice (a = 6.044, c = 4.870 Å), and is 7.1 Å thick, with its lowest 55% of atoms held and Al outermost. In rev-vdW-DF2 it had the lowest surface energy of 29 endings of 9 low-index faces that aren't polar, each in its smallest cell, at chemical potentials midway between those of the film's equilibria with its two neighbouring solids. In rev-vdW-DF2's tests of this slab with Cl, CO and an adatom, a finer k-mesh than the energies' moved an energy of adsorption by up to 0.07 eV (5.8%), a wider cell (where the site was the same) by 0.02 eV (1.8%), and more held layers by 0.10 eV (8.0%), where the percentages are of those energies' mean size. The film is taken to be this form of the crystal, though it may grow in another, or be amorphous.", "method": "Plane-wave PAW DFT. rev-vdW-DF2 made the structures and vibrations, from starts that learned potentials proposed, and r²SCAN+rVV10, optB88-vdW and RPBE are single points on those structures. optB88-vdW is close kin to rev-vdW-DF2, so their agreement shows little, and RPBE has no dispersion, so it binds large fragments too weakly. A star marks what is adsorbed. Each fragment is alone in its cell on a clean face, where a film that grows is crowded and rough. Energies are electronic, with no zero-point energy unless they say so. The slab is Al64Cu24, with its lowest 48 atoms held, in a cell of 1.46 nm² by 25 Å, with a dipole correction. Its k-mesh is 3×3 for structures and 3×3 for energies, which are extrapolated from a Gaussian smearing of 0.2 eV. Each energy had a search for lower electronic states. rev-vdW-DF2's also tested for a magnet, and the other methods have spin only where it found one. Free molecules and solids were relaxed in rev-vdW-DF2 too, in cells and meshes of their own, and each method has one cutoff for them and the slab. Atoms count as bonded within 1.22 times the sum of their covalent radii plus 0.1 Å, and hollows of different stacking aren't told apart. Wavenumbers are with the slab held still, so by the reduced mass the stretch of a bond to one of its atoms is too low, by up to about half where that atom is much the lighter.", "search": "The learned potential PET-MAD relaxed 40 starts, which were made by docking it at random sites. It then tried 16 changes to the lowest. Another learned potential relaxed 96 more starts. DFT relaxed 3 of the proposed structures.", "known_errors": ["Against 9 binding energies of H, O and small molecules on Ru, Rh and Ir, derived from measurements, the mean absolute error was 0.33 eV (29% of the mean size) in rev-vdW-DF2, 0.49 (43%) in r²SCAN+rVV10, 0.33 (29%) in optB88-vdW and 0.29 (25%) in RPBE. In rev-vdW-DF2, all of them were too strong. RPBE's error is mostly that of NH₃ and two alkanes, which it binds too weakly or not at all. In rev-vdW-DF2, 7 differences between them of over 0.2 eV (0.61 on average) were 25% off, and 100% had the right sign. So rev-vdW-DF2 missed our pass mark (0.2 eV and 25%, with differences under 50% off and 85% right in sign). Trends between faces are barely tested. No measured case had a halogen, a precursor or a large ligand, or was on Mo or a compound.", "In all 26 whole reactions that were checked against tabulated enthalpies (of metal halides, carbonyls and RuO₄), all four methods put the way from the gaseous precursor to the film too far uphill, by a mean 1.6 to 1.9 eV a molecule (47% to 57% of the mean size). Their spread doesn't show this error, and how it's shared among the steps is unknown.", "A random 75 early fragments were searched again, about three times as hard and from another seed. In rev-vdW-DF2 that found a state over 0.1 eV lower (3% of a mean formation energy) in 6 of them, by at most 0.8 eV. The larger ones among them had had about 50 to 65 starts on PET-MAD, where later ones have 112."], "first_starts_that_became_something_else_on_PET-MAD": {"AlH2I* + H*": 6, "AlH3* + I*": 3}, "formation_energy_eV": {"reaction": "Al(solid) + HI(g) + H2(g) → AlH3I*", "rev-vdW-DF2": -2.39, "r²SCAN+rVV10": -2.67, "optB88-vdW": -2.56, "RPBE": -1.74, "range": "0.93 eV, 40% of their mean size (0.28 eV without RPBE)", "signs": "agree"}, "in_rev-vdW-DF2": {"bonded": "Al to 4 Al and 1 Cu; H to 1 Al (×3); I to 1 Al", "bonds_to_the_slab_Å": {"Al1–Cu(s)": [2.5], "Al1–Al(s)": [2.74, 2.77, 2.77, 2.89], "H2–Al(s)": [1.83], "H3–Al(s)": [1.75], "H4–Al(s)": [1.75], "I5–Al(s)": [2.98]}, "own_bonds_Å": {"Al1–H2": 1.72, "Al1–H3": 1.78, "Al1–H4": 1.77, "Al1–I5": 2.67}, "bader_charge_e": -1.15, "bader_charges_e": {"Al1": 2.0, "H2": -0.81, "H3": -0.83, "H4": -0.82, "I5": -0.69}, "work_function_eV": {"clean": 4.06, "with_it": 4.21}, "d_band_centre_of_the_bonded_atoms_when_clean_eV": -3.8, "largest_move_of_a_slab_atom_Å": 0.24, "wavenumbers_cm-1": "37 42 83 217 225 295 541 623 716 957 1123 1159 1242 1254 1359", "poses_and_their_eV_above_it_on_the_structures_mesh": [["Al to 4 Al and 1 Cu; H to 1 Al (×3); I to 1 Al", 0.0], ["Al to 3 Al; H to 1 Al (×2); I to 1 Al", 0.09], ["Al to 2 Al; H to 1 Al (×3)", 0.29]], "structure_Å": "Al1 0.00 0.00 1.59; H2 1.01 1.38 1.83; H3 -1.39 1.11 1.74; H4 1.44 -1.02 1.77; I5 -1.39 -1.76 3.04; Cu(s) -0.05 -0.07 -0.90; Al(s) 1.05 2.07 0.13; Al(s) 2.09 -1.11 0.14; Al(s) -2.14 1.04 0.16; Al(s) -1.10 -2.22 0.10"}, "run_times": ["a search for a fragment's poses with the learned potential PET-MAD (93 atoms): 293 s on 16 vCPUs (AMD EPYC).", "relaxations with a learned potential, and not DFT (93 atoms): 18 s on one shared H100.", "rev-vdW-DF2 relaxation of a slab, 4 runs (88 to 93 atoms): 45 to 147 s each on 16 vCPUs (AMD EPYC).", "rev-vdW-DF2 single point on a slab, with a search for lower electronic states, 4 runs (88 to 93 atoms): 29 to 351 s each on 16 vCPUs (AMD EPYC).", "r²SCAN+rVV10 single point on a slab, with a search for lower electronic states, 2 runs (88 to 93 atoms): 112 to 147 s each on 16 vCPUs (AMD EPYC).", "optB88-vdW single point on a slab, with a search for lower electronic states, 2 runs (88 to 93 atoms): 32 to 47 s each on 16 vCPUs (AMD EPYC).", "RPBE single point on a slab, with a search for lower electronic states, 2 runs (88 to 93 atoms): 34 to 39 s each on 16 vCPUs (AMD EPYC).", "rev-vdW-DF2 force constants of an adsorbate by finite differences in the DFT code (93 atoms): 644 s on 16 vCPUs (AMD EPYC)."]}